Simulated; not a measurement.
{"formula": "CePuBr6", "space_group": "C2/m", "property": "relaxed structure and formation energy", "method": {"name": "r²SCAN+rVV10", "program": "dft", "known_error": "On compounds of Pa to Cm in our tests, with or without rVV10, it missed over 50 measured formation enthalpies by 0.07 to 0.08 eV per atom and 147 volumes by 2.2% on average."}, "notes": ["A learned potential took the relaxation's first steps, and DFT finished it. No distortion of lower symmetry was looked for, except any that an order of spins or orbitals brings, so the crystal may be unstable against one.", "The values with spin–orbit coupling rest on a further run, with no atom moved and the spins started along c. All the others leave it out. With Pa to Cm we haven't tested the coupling's effect on the formation energy against measurement, and it can differ much between functionals and between programs.", "The hull is built from a list of measured and predicted phases of these elements, in the same method. Most of those were relaxed by a learned potential and then loosely by DFT, which in a few left the potential's cell as it was.", "In our tests the cohesive energies of Th to Cm missed by up to 1 eV per atom.", "The density takes Pu's mass number as 244.", "A label such as Br1 counts that element's sites, in the structure's order.", "The formation energy is relative to fcc Ce, distorted δ-Pu (not its usual form, antiferromagnetic in r²SCAN+rVV10, unlike the real metal) and solid Br₂.", "Our list of phases has no other structure of this formula, so none was compared.", "r²SCAN leaves the 4f electron of trivalent Ce at the Fermi level, which can make an insulator a metal. A partly filled 4f shell has several states in r²SCAN, and a calculation can end in one that is up to 0.1 eV per atom above the lowest.", "A partly filled 5f shell has several states in r²SCAN, and a calculation can end in one that is up to 0.1 eV per atom above the lowest, with another gap and another ranking of the magnetic orders.", "The moments on plutonium are the spins alone, without the orbital moment, which opposes the spin and is usually as large or larger. The real moments on plutonium, and their order, may be quite different, or they may vanish. With five 5f electrons plutonium's real moment is about 1 μB at most, and with six it is zero, so a larger spin here doesn't mean a larger real moment.", "Plutonium has no stable isotope, so this crystal is radioactive.", "r²SCAN+rVV10 can choose the wrong magnetic order, or give one to a crystal that really has none.", "The moment on Ce is the spin alone, without the orbital moment, which opposes the spin and is usually larger."], "caution": "Some of these results are doubtful; see the notes after them.", "structure": {"cell": {"a": 7.186, "b": 11.661, "c": 7.188, "beta": 106.59}, "sites": [["Ce", "2a", 0, 0, 0], ["Pu", "2d", 0, 0.5, 0.5], ["Br", "4i", 0.2483, 0, 0.7459], ["Br", "8j", 0.2559, 0.1666, 0.2522]], "relaxed_in": "r²SCAN+rVV10", "before_relaxation": {"source": "a calculated one from the Alexandria database", "space_group": "C2/m", "cell": {"a": 7.228, "b": 13.059, "c": 7.222, "beta": 106.28}, "sites": [["Ce", "2a", 0, 0, 0], ["Pu", "2d", 0, 0.5, 0.5], ["Br", "4i", 0.2501, 0, 0.7515], ["Br", "8j", 0.2494, 0.1482, 0.2506]]}}, "values": {"formation_energy_eV_per_atom": -1.98, "energy_above_hull_meV_per_atom": 81, "cohesive_energy_eV_per_atom": 4.1, "band_gap_eV": 0.63, "gap_is_direct": true, "least_direct_gap_eV": 0.63, "density_g_per_cm3": 4.97, "volume_Å3_per_atom": 36.08, "magnetic_order": "ferromagnetic", "kind_of_order_is_decided_in_this_method": false, "net_moment_μB_per_formula_unit": 6.0, "formation_energy_with_spin_orbit_eV_per_atom": -1.965, "band_gap_with_spin_orbit_eV": 0.74, "dimensions_of_bonding": 2, "is_polar": false, "nearest_neighbours_Å": {"Pu–Br": 2.87, "Ce–Br": 2.9}, "neighbours": {"Ce": "6 Br (2 at 2.90 and 4 at 2.92 Å) [CeBr₆ octahedron, angles 83 to 97°]", "Pu": "6 Br at 2.87 Å [PuBr₆ octahedron, angles 85 to 95°]", "Br1": "1 Pu at 2.87 Å and 1 Ce at 2.90 Å", "Br2": "1 Pu at 2.87 Å and 1 Ce at 2.92 Å"}, "lowest_mixture_of_other_formulas": [{"formula": "CeBr3", "space_group": "P6_3/m", "share_of_atoms": 0.5, "formation_energy_eV_per_atom": -2.185, "structure_is_from": "the Materials Project"}, {"formula": "PuBr3", "space_group": "C2/m", "share_of_atoms": 0.5, "formation_energy_eV_per_atom": -1.936, "structure_is_from": "the Materials Project"}], "energy_above_that_mixture_meV_per_atom": 81}, "notes_on_the_results": {"notes": ["Through its 6 Br, Ce shares edges with 2 Pu, and corners with 2 Pu. Through its 6 Br, Pu shares edges with 2 Ce, and corners with 2 Ce.", "The strongest bonds, judged by their lengths, form layers, and the shortest contact between those is Br–Br at 3.89 Å.", "The magnetic order is undecided, since the lowest states are too close to rank with confidence.", "The magnetic order is in doubt, since the runs that ranked the orders may have filled the orbitals differently.", "The band gap is direct, at a point near k = (0.25, 0, 0.16). Both edges of the gap belong to the majority spin. The valence bands are as high at Γ, to within 0.01 eV. The conduction bands are as low at the zone-boundary point k = (0, 1, 0.5), to within 0.01 eV. r²SCAN puts the filled 5f levels of plutonium too high and the empty ones too low, so the real gap may be much wider than r²SCAN's, as it was by 1.5 to 2 eV in our tests of three dioxides. Here k is in the reciprocal axes of the conventional cell.", "Spin–orbit coupling changes the gap by at most a third, and on average narrows the direct gaps by under a third of the least one, so the bands are taken not to be inverted by it."]}, "run_times": {"relaxation_and_ground_state": ["The learned potential PET-OMat, first guess at the structure, which DFT may not use (8 atoms): 7 s on 4 vCPUs (AMD EPYC).", "r²SCAN+rVV10 single point, 3 runs (8 atoms, spin-polarised): from 4.8 min (64 k-points, light settings) to 8.0 min (30 k-points) on 4 vCPUs (Intel Xeon), summing to 19 min.", "r²SCAN+rVV10 single point, 20 runs (spin-polarised): from 66 s (16 atoms, 32 k-points, light settings) to 9.8 min (32 atoms, 24 k-points, light settings) on 16 vCPUs (Intel Xeon), summing to 74 min.", "r²SCAN+rVV10 relaxation, 6 runs (spin-polarised): from 3.1 min (8 atoms, 64 k-points, 5 steps) to 17 min (16 atoms, 32 k-points, 6 steps) on 16 vCPUs (Intel Xeon), summing to 47 min.", "r²SCAN+rVV10 relaxation (16 atoms, 90 k-points, spin-polarised, 5 steps): 7.2 min on 32 vCPUs (Intel Xeon).", "r²SCAN+rVV10 relaxation, with its SCF unconverged (8 atoms, 160 k-points, spin-polarised): 3.1 min on 16 vCPUs (Intel Xeon).", "r²SCAN+rVV10 single point with band energies, 4 runs (8 atoms, spin-polarised): from 2.0 min to 4.6 min (both of those: 160 k-points, bands at 153 k-points) on 16 vCPUs (Intel Xeon), summing to 15 min.", "r²SCAN+rVV10+SOC single point with band energies, 2 runs (8 atoms, 45 k-points): 5.6 min (bands at 19 k-points) and 5.7 min (with a search for the band edges over many further k-points) on 16 vCPUs (Intel Xeon).", "Together these used 45 vCPU-hours."]}}